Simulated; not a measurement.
{"formula": "BiPtScO6", "space_group": "P4_2nm", "property": "effective masses", "method": {"name": "r²SCAN without spin–orbit coupling or phonons, as the bare bands' conductivity masses, averaged over each edge's carriers at 300 K", "program": "The DFT code and BoltzTraP2 26.3.1", "known_error": "We have no test on bands as narrow as its holes', whose masses depend strongly on the functional, and whose real carriers often hop as small polarons."}, "notes": ["A carrier's mass is the harmonic mean over directions.", "The distance to the next band is the least at one k-point, among the states within 0.1 eV of the edge.", "Spin–orbit coupling on its heavy atoms can change the masses markedly.", "Values are capped at 50 mₑ. A heavier mass is only rough, and the interpolation's noise can make it far too light."], "caution": "Some of these results are doubtful; see the notes after them.", "values": {"electron_mass_mₑ": 0.51, "electron_masses_by_direction_mₑ": {"in the ab plane": 0.47, "along c": 0.62}, "electron_density_of_states_mass_mₑ": 0.48, "effective_density_of_conduction_states_at_300_K_per_cm3": 8.5e+18, "conduction_bottom_at": "A", "distance_to_the_next_conduction_band_eV": 0.51, "hole_mass_mₑ": 3.2, "hole_masses_by_direction_mₑ": {"in the ab plane": 2.1, "along c": "over 50"}, "hole_density_of_states_mass_mₑ": 4.7, "effective_density_of_valence_states_at_300_K_per_cm3": 2.5e+20, "valence_top_at": "A", "distance_to_the_next_valence_band_eV": 0.0}, "structure": {"cell": {"a": 4.766, "c": 9.703}, "sites": [["Bi", "2a", 0, 0, 0], ["Pt", "2a", 0, 0, 0.3345], ["Sc", "2a", 0, 0, 0.6681], ["O", "4c", 0.1857, 0.1857, 0.4975], ["O", "4c", 0.1891, 0.1891, 0.1771], ["O", "4c", 0.2025, 0.2025, 0.8318]], "relaxed_in": "r²SCAN", "starting_structure": "a calculated one from the Alexandria database"}, "ground_state": {"method": "r²SCAN", "program": "dft", "energy_above_hull_meV_per_atom": 65, "magnetic_order": "none"}, "notes_on_the_results": {"notes": ["Holes, whose edge lies at A: 2.13 mₑ in the ab plane and 79 along c, with a harmonic mean of 3.15. Their density-of-states mass, with all bands and valleys, is 4.67 mₑ. At the edge's own wavevector, the next band lies 0.04 eV lower. Among the states within 0.1 eV of the edge, that vertical distance falls to zero.", "The gap of these bands, 0.33 eV, is well under HSE06's with spin–orbit coupling, 1.50, so their edges may be other states than the real ones, or have other shapes.", "The remaining notes are on the crystal's structure and ground state.", "In r²SCAN, a gap as narrow as this crystal's is often half the real one, or less."]}, "run_times": {"this_property": ["r²SCAN single point with band energies, 2 runs (18 atoms, 100 k-points): 22 s (bands at 19 k-points) and 24 s (bands at 32 k-points) on 4 vCPUs (AMD EPYC).", "r²SCAN single point with band energies, 4 runs (18 atoms, 100 k-points): from 16 s (bands at 101 k-points) to 28 s (bands at 320 k-points) on 16 vCPUs (AMD EPYC), summing to 85 s.", "BoltzTraP2, band interpolation and Boltzmann transport (18 atoms, 5 bands, 214 irreducible k-points): 10 s on 4 vCPUs (AMD EPYC).", "Together these used 26 vCPU-minutes."]}}